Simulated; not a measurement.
{"material": "amorphous Si₀.₈Ti₀.₂O₂ on monolayer MoTe₂", "family": "amorphous insulators on monolayer channels", "design": {"channel": "MoTe2", "host": "Si", "guest": "Ti", "share": 0.2, "nitrogen": 0}, "what": "one periodic stack of amorphous Si₀.₈Ti₀.₂O₂ and monolayer MoTe₂, with two interfaces", "formula": "Mo12Ti10H8O104Si40Te24", "method": "A stack is periodic, with one perfect trigonal prismatic sheet of 12 formula units between the two faces of a film of the insulator. The film was melted and quenched alone by the learned potential PET-MAD, with every mass set to 25 u, and four hydrogens on each face, which extra anions balance (two H₂O in an oxide). Restraints kept it within 21 Å, the anions apart, and each hydrogen on an anion near its face. That potential, with D3's dispersion, laid the sheet on the film and set the stack's height. Then r²SCAN+rVV10 relaxed its atoms for up to about eight steps at Γ, and r²SCAN at one other k-point lined up the sheet and the film's middle by the potentials at their atoms. The insulator's edges are medians over 6 cells of the glass alone, which PET-MAD quenched and r²SCAN relaxed. They are from PBE0 with 1/ε∞ of exact exchange, in one snapshot of PET-MAD's zero-point and 300 K vibrations. The sheet is cut from the 2H crystal, as r²SCAN+rVV10 relaxes that. Its edges are the free sheet's in HSE06, each moved as spin–orbit coupling moves r²SCAN's. The code is our DFT code, but for the crystal, the spin–orbit shifts and the glass's ε∞, which are VASP's.", "check_against_measurements": {"summary": "This method failed its check, against 20 barriers for holes by photoemission on MoS₂ and WS₂ of one or more layers. A change of insulator was 1.31 eV off (root mean square), where 0.5 was allowed and predicting no change gives 1.28. The values were 1.0 eV off, and the worst, one each of TiO₂ and ZnO, 2.5 eV. Three changes of channel on silica were 0.95 eV off, against 0.57. Six conduction edges by internal photoemission were from 0.4 eV too low to 1.4 eV too high. These figures are from before hydrogen was tethered to the anions in the melt. The channel's gap, which the barrier for electrons subtracts, is unchecked, as are the density, the permittivity and the bonds.", "properties": {}}, "caveats": ["The barriers rest on the dipoles of the film's faces, which the potential and the assumed amount of hydrogen set, and the standard errors leave that out. The potential feels no long-range field, and nothing keeps a film unpolarised. So a stack's barriers are for the film's middle, between faces whose own can differ by 2 eV. An insulator that is grown on a sheet may meet it quite differently, and its screening of the sheet's gap isn't included.", "A stack has a gap if r²SCAN gives it over 0.3 eV at its one k-point. The others are averaged in, and the mean is unsound if they are the majority.", "By our own rule, a cell is partly crystallised if its cations' strongest Bragg peak is over half a perfect crystal's. Glassy ones have 0.15 to 0.4 of it, and some lie between.", "The hybrid's gaps of these glasses can miss those of real films by about 2 eV either way. Silica's is 9.9 eV against a measured 8.9 (Afanas'ev and Stesmans, 2000).", "The quick quench leaves defects in some films, such as molecules of water, or silicon with under four anions."], "against_photoemission": "This very pair wasn't compared. In the check's SiO₂ on multilayer MoTe₂, the insulator's conduction edge over the channel's valence edge is 0.28 eV below one group's measured value. This design may miss by another amount.", "this_stack": {"electron_barrier_ev": 0.456, "hole_barrier_ev": 5.929, "r2scan_gap_at_one_k_point_ev": 0.123}, "mean_of_all_stacks": {"electron_barrier_ev": 1.187, "hole_barrier_ev": 5.197, "percent_with_a_gap": 50.0}, "partly_crystallised": false, "strongest_bragg_peak_of_the_cations": 0.181, "closest_pair_across_without_hydrogen": {"atoms": "Te–O", "angstrom": 3.18}, "hydrogens_on_no_anion": 0, "oxygens_with_two_or_more_hydrogens": 0, "silicons_with_under_four_anions": 0, "quench_ps": 14.1, "structure_from_learned_potential": {"lattice_angstrom": [[12.271, 0.0, 0.0], [-6.135, 10.627, 0.0], [0.0, 0.0, 26.579]], "sites_fractional": [["Mo", 0.1838, 0.6983, 0.0667], ["Te", 0.8513, 0.3628, 0.9992], ["Te", 0.849, 0.3652, 0.1348], ["Mo", 0.3514, 0.0311, 0.0672], ["Te", 0.0189, 0.6991, 0.9981], ["Te", 0.0173, 0.6972, 0.1339], ["Mo", 0.1846, 0.1979, 0.0683], ["Te", 0.8521, 0.8655, 0.9983], ["Te", 0.8497, 0.8623, 0.1344], ["Mo", 0.3521, 0.5307, 0.0674], ["Te", 0.0167, 0.1973, 0.0014], ["Te", 0.016, 0.1965, 0.1353], ["Mo", 0.5184, 0.8636, 0.066], ["Te", 0.1841, 0.5313, 0.0011], ["Te", 0.185, 0.5317, 0.1348], ["Mo", 0.5168, 0.3633, 0.0663], ["Te", 0.185, 0.032, 0.001], ["Te", 0.1841, 0.0299, 0.1351], ["Mo", 0.6846, 0.6985, 0.0654], ["Te", 0.349, 0.3624, 0.9994], ["Te", 0.353, 0.3647, 0.1352], ["Mo", 0.8493, 0.0294, 0.0674], ["Te", 0.5161, 0.6959, 0.9982], ["Te", 0.5196, 0.6979, 0.1343], ["Mo", 0.6836, 0.1969, 0.0668], ["Te", 0.3504, 0.8646, 0.9985], ["Te", 0.3525, 0.8629, 0.1331], ["Mo", 0.8526, 0.5317, 0.0656], ["Te", 0.5168, 0.1962, 0.999], ["Te", 0.5177, 0.1982, 0.1348], ["Mo", 0.0174, 0.8638, 0.0668], ["Te", 0.684, 0.53, 0.9982], ["Te", 0.6856, 0.532, 0.1319], ["Mo", 0.0164, 0.3644, 0.0683], ["Te", 0.6844, 0.0305, 0.9988], ["Te", 0.6829, 0.0301, 0.1344], ["O", 0.5276, 0.0825, 0.8526], ["O", 0.6827, 0.5971, 0.7042], ["O", 0.1981, 0.3043, 0.5467], ["O", 0.2573, 0.3006, 0.452], ["O", 0.7551, 0.0018, 0.5403], ["Si", 0.1369, 0.174, 0.7028], ["O", 0.8171, 0.7011, 0.5481], ["O", 0.5438, 0.3881, 0.4401], ["Si", 0.5488, 0.7051, 0.4683], ["O", 0.3258, 0.9703, 0.5325], ["Si", 0.1658, 0.0891, 0.8615], ["O", 0.8471, 0.2886, 0.5288], ["O", 0.6096, 0.8902, 0.8631], ["Ti", 0.3841, 0.2669, 0.7826], ["O", 0.639, 0.4683, 0.5317], ["O", 0.9643, 0.3796, 0.754], ["Si", 0.9594, 0.695, 0.8211], ["O", 0.2106, 0.4364, 0.387], ["Si", 0.655, 0.4786, 0.3833], ["Si", 0.4786, 0.7469, 0.3623], ["Si", 0.7181, 0.9966, 0.3529], ["O", 0.4938, 0.7641, 0.5086], ["Si", 0.7775, 0.7521, 0.4192], ["Si", 0.2151, 0.5591, 0.6047], ["Si", 0.4858, 0.5552, 0.8107], ["Ti", 0.0141, 0.8139, 0.5712], ["O", 0.0597, 0.8194, 0.5081], ["O", 0.8124, 0.0204, 0.4004], ["O", 0.161, 0.2008, 0.6413], ["Si", 0.7898, 0.2857, 0.584], ["O", 0.3473, 0.8218, 0.8224], ["O", 0.9252, 0.8327, 0.4336], ["Si", 0.9854, 0.5448, 0.5805], ["O", 0.7454, 0.1328, 0.3352], ["O", 0.979, 0.1669, 0.5802], ["O", 0.9259, 0.4508, 0.4511], ["O", 0.1466, 0.9536, 0.595], ["Si", 0.2191, 0.4685, 0.8458], ["O", 0.1189, 0.5612, 0.5622], ["O", 0.7696, 0.5421, 0.6178], ["O", 0.1897, 0.5812, 0.8373], ["O", 0.5412, 0.7087, 0.3168], ["O", 0.0692, 0.5403, 0.3645], ["Si", 0.5076, 0.7316, 0.7301], ["O", 0.274, 0.2359, 0.7308], ["O", 0.4942, 0.4311, 0.8001], ["O", 0.7421, 0.3949, 0.7093], ["O", 0.064, 0.0445, 0.8178], ["Si", 0.656, 0.1858, 0.3158], ["Si", 0.1225, 0.2704, 0.5994], ["O", 0.3825, 0.1901, 0.2976], ["O", 0.0592, 0.1763, 0.3958], ["O", 0.5694, 0.9001, 0.3687], ["O", 0.3776, 0.1505, 0.5946], ["Ti", 0.8335, 0.406, 0.7655], ["O", 0.1947, 0.6307, 0.6522], ["O", 0.18, 0.9767, 0.8871], ["O", 0.7579, 0.7817, 0.3625], ["O", 0.0186, 0.6846, 0.6023], ["O", 0.5657, 0.0329, 0.5249], ["O", 0.7409, 0.3266, 0.2937], ["Ti", 0.6707, 0.4641, 0.6714], ["O", 0.3208, 0.9558, 0.3495], ["O", 0.3883, 0.7403, 0.7112], ["Si", 0.5795, 0.1623, 0.7995], ["O", 0.895, 0.5571, 0.7949], ["O", 0.8043, 0.7805, 0.6377], ["O", 0.712, 0.6003, 0.4227], ["O", 0.9718, 0.799, 0.7815], ["Si", 0.319, 0.012, 0.4039], ["Si", 0.8512, 0.3054, 0.4684], ["O", 0.1586, 0.411, 0.6182], ["O", 0.884, 0.5307, 0.5362], ["O", 0.9061, 0.4103, 0.6116], ["O", 0.8639, 0.5808, 0.235], ["O", 0.8972, 0.9194, 0.5627], ["Si", 0.2093, 0.5668, 0.3841], ["Si", 0.6674, 0.8279, 0.8247], ["Si", 0.7248, 0.7425, 0.6905], ["O", 0.5063, 0.2006, 0.4998], ["O", 0.7074, 0.2194, 0.4501], ["O", 0.5944, 0.7459, 0.682], ["O", 0.6669, 0.3018, 0.5844], ["O", 0.7413, 0.5547, 0.3328], ["O", 0.2927, 0.9546, 0.2425], ["O", 0.957, 0.0721, 0.4846], ["Si", 0.6947, 0.7822, 0.3089], ["O", 0.5795, 0.4388, 0.2414], ["O", 0.1756, 0.6896, 0.7518], ["O", 0.2227, 0.1131, 0.5177], ["O", 0.4224, 0.0086, 0.4422], ["Si", 0.0916, 0.3723, 0.7493], ["O", 0.3678, 0.5198, 0.8487], ["Si", 0.6474, 0.0183, 0.5686], ["O", 0.4152, 0.3435, 0.5256], ["O", 0.7184, 0.2849, 0.8057], ["Si", 0.7741, 0.5524, 0.5581], ["O", 0.2732, 0.2839, 0.3518], ["Si", 0.4999, 0.7507, 0.5694], ["O", 0.5792, 0.0465, 0.7688], ["O", 0.5489, 0.8865, 0.5965], ["O", 0.4866, 0.2031, 0.773], ["Si", 0.9354, 0.1236, 0.4307], ["O", 0.5614, 0.1702, 0.3618], ["O", 0.7007, 0.7868, 0.4609], ["Si", 0.2067, 0.7098, 0.8123], ["O", 0.1611, 0.3974, 0.8997], ["Si", 0.391, 0.2619, 0.3501], ["O", 0.1031, 0.7357, 0.8391], ["O", 0.1455, 0.3609, 0.804], ["O", 0.1348, 0.1547, 0.9086], ["O", 0.1832, 0.6047, 0.4411], ["Si", 0.0392, 0.5681, 0.4228], ["O", 0.3649, 0.6374, 0.589], ["O", 0.6221, 0.7287, 0.5739], ["Si", 0.5311, 0.4495, 0.4905], ["O", 0.5197, 0.3961, 0.3514], ["O", 0.3269, 0.6804, 0.3537], ["O", 0.7266, 0.1406, 0.6049], ["O", 0.8842, 0.6911, 0.8721], ["O", 0.3008, 0.1978, 0.8388], ["O", 0.8052, 0.8414, 0.7312], ["O", 0.0435, 0.0302, 0.7172], ["Ti", 0.5164, 0.2936, 0.5766], ["Si", 0.4562, 0.0511, 0.5012], ["O", 0.7437, 0.9322, 0.3038], ["Ti", 0.5877, 0.2482, 0.4254], ["O", 0.457, 0.5965, 0.7567], ["Si", 0.9037, 0.0507, 0.5415], ["O", 0.0186, 0.6871, 0.4251], ["Ti", 0.946, 0.9308, 0.7731], ["O", 0.6114, 0.6756, 0.8345], ["O", 0.2047, 0.5005, 0.7254], ["Si", 0.1973, 0.301, 0.3972], ["Si", 0.2655, 0.2589, 0.5081], ["O", 0.3703, 0.1656, 0.3988], ["Si", 0.2386, 0.641, 0.7104], ["O", 0.9313, 0.2483, 0.4446], ["Si", 0.2659, 0.0457, 0.5604], ["O", 0.5247, 0.3748, 0.6341], ["Si", 0.7702, 0.7866, 0.5803], ["Si", 0.0474, 0.8209, 0.4467], ["O", 0.1771, 0.9372, 0.426], ["O", 0.7151, 0.3902, 0.3965], ["Ti", 0.5153, 0.9391, 0.8239], ["O", 0.5558, 0.0947, 0.273], ["O", 0.7282, 0.7184, 0.2637], ["O", 0.816, 0.9033, 0.8222], ["O", 0.482, 0.6826, 0.4148], ["O", 0.5088, 0.5655, 0.4884], ["Ti", 0.7251, 0.5645, 0.2673], ["O", 0.5853, 0.8341, 0.7744], ["Ti", 0.3946, 0.048, 0.2924], ["O", 0.0656, 0.2526, 0.7167], ["H", 0.5206, 0.363, 0.2591], ["H", 0.7963, 0.386, 0.3185], ["H", 0.9406, 0.6042, 0.2529], ["H", 0.311, 0.9075, 0.218], ["H", 0.073, 0.3699, 0.9036], ["H", 0.166, 0.9046, 0.8674], ["H", 0.8119, 0.701, 0.8667], ["H", 0.1496, 0.2388, 0.902]]}, "structure_after_r2scan": {"lattice_angstrom": [[12.271, 0.0, 0.0], [-6.135, 10.627, 0.0], [0.0, 0.0, 26.579]], "sites_fractional": [["Mo", 0.2377, 0.7608, 0.0695], ["Te", 0.9053, 0.4258, 0.0018], ["Te", 0.9032, 0.4256, 0.1382], ["Mo", 0.4061, 0.0932, 0.0699], ["Te", 0.0709, 0.7599, 0.0014], ["Te", 0.0707, 0.7593, 0.1369], ["Mo", 0.239, 0.2616, 0.071], ["Te", 0.9049, 0.9271, 0.0013], ["Te", 0.905, 0.9253, 0.1386], ["Mo", 0.4063, 0.5929, 0.07], ["Te", 0.0687, 0.258, 0.0055], ["Te", 0.0702, 0.2592, 0.1386], ["Mo", 0.5711, 0.925, 0.0694], ["Te", 0.238, 0.5934, 0.0031], ["Te", 0.239, 0.5945, 0.1375], ["Mo", 0.5682, 0.4241, 0.0702], ["Te", 0.2397, 0.0953, 0.0034], ["Te", 0.238, 0.0926, 0.1375], ["Mo", 0.7388, 0.7628, 0.0696], ["Te", 0.4033, 0.4254, 0.0019], ["Te", 0.4048, 0.4272, 0.1387], ["Mo", 0.9029, 0.0899, 0.071], ["Te", 0.5713, 0.7592, 0.0014], ["Te", 0.5719, 0.7601, 0.1378], ["Mo", 0.738, 0.2601, 0.0697], ["Te", 0.4048, 0.9266, 0.0014], ["Te", 0.4059, 0.926, 0.1362], ["Mo", 0.9061, 0.5921, 0.0695], ["Te", 0.5711, 0.2596, 0.0018], ["Te", 0.5712, 0.2588, 0.1378], ["Mo", 0.07, 0.9258, 0.0695], ["Te", 0.7369, 0.5926, 0.0028], ["Te", 0.7381, 0.5941, 0.1352], ["Mo", 0.0699, 0.4267, 0.071], ["Te", 0.7384, 0.0924, 0.0023], ["Te", 0.7364, 0.0923, 0.1377], ["O", 0.5086, 0.0655, 0.8514], ["O", 0.6776, 0.592, 0.7047], ["O", 0.1756, 0.2824, 0.545], ["O", 0.2486, 0.2832, 0.4531], ["O", 0.7422, 0.987, 0.5389], ["Si", 0.126, 0.1603, 0.7028], ["O", 0.8036, 0.6817, 0.5469], ["O", 0.52, 0.3646, 0.4443], ["Si", 0.5349, 0.6874, 0.4662], ["O", 0.3138, 0.9522, 0.5366], ["Si", 0.1444, 0.0697, 0.8635], ["O", 0.8517, 0.2765, 0.5311], ["O", 0.5959, 0.8771, 0.8596], ["Ti", 0.3657, 0.2509, 0.7855], ["O", 0.6233, 0.4515, 0.5333], ["O", 0.949, 0.3627, 0.7526], ["Si", 0.9415, 0.6819, 0.8175], ["O", 0.2072, 0.4252, 0.3893], ["Si", 0.6581, 0.4737, 0.3707], ["Si", 0.4726, 0.73, 0.3602], ["Si", 0.7082, 0.984, 0.3528], ["O", 0.482, 0.7499, 0.506], ["Si", 0.7642, 0.7364, 0.4151], ["Si", 0.202, 0.5424, 0.6024], ["Si", 0.4704, 0.5436, 0.8087], ["Ti", 0.0017, 0.7963, 0.5722], ["O", 0.0465, 0.7997, 0.5087], ["O", 0.8048, 0.0065, 0.3994], ["O", 0.1526, 0.1894, 0.6415], ["Si", 0.7811, 0.2703, 0.5839], ["O", 0.3313, 0.805, 0.818], ["O", 0.9078, 0.8076, 0.4351], ["Si", 0.9721, 0.527, 0.5808], ["O", 0.7304, 0.1201, 0.3381], ["O", 0.9634, 0.1451, 0.5824], ["O", 0.9334, 0.4465, 0.4548], ["O", 0.132, 0.9369, 0.5967], ["Si", 0.203, 0.4622, 0.8452], ["O", 0.1041, 0.5429, 0.5604], ["O", 0.7566, 0.5269, 0.6189], ["O", 0.1642, 0.5673, 0.8335], ["O", 0.5427, 0.6949, 0.3167], ["O", 0.065, 0.5255, 0.3651], ["Si", 0.4938, 0.7154, 0.7269], ["O", 0.2612, 0.2235, 0.7321], ["O", 0.475, 0.4159, 0.8022], ["O", 0.7293, 0.3816, 0.7094], ["O", 0.0527, 0.0124, 0.8161], ["Si", 0.6315, 0.162, 0.3194], ["Si", 0.1078, 0.2528, 0.5994], ["O", 0.3672, 0.1635, 0.2991], ["O", 0.0516, 0.1678, 0.3961], ["O", 0.561, 0.8824, 0.3692], ["O", 0.3662, 0.1347, 0.5978], ["Ti", 0.8191, 0.3893, 0.7657], ["O", 0.1811, 0.6133, 0.6499], ["O", 0.1609, 0.9631, 0.893], ["O", 0.7658, 0.7807, 0.3585], ["O", 0.0046, 0.6657, 0.6029], ["O", 0.5543, 0.0192, 0.5234], ["O", 0.7023, 0.2948, 0.2897], ["Ti", 0.6589, 0.4539, 0.6733], ["O", 0.303, 0.9353, 0.3524], ["O", 0.3734, 0.7228, 0.7085], ["Si", 0.5624, 0.147, 0.7991], ["O", 0.8802, 0.5387, 0.7959], ["O", 0.7913, 0.7654, 0.6346], ["O", 0.6864, 0.5839, 0.4126], ["O", 0.9391, 0.7703, 0.7734], ["Si", 0.3034, 0.997, 0.4058], ["Si", 0.849, 0.3011, 0.4711], ["O", 0.1461, 0.3949, 0.6168], ["O", 0.8679, 0.5099, 0.5372], ["O", 0.8944, 0.3944, 0.6134], ["O", 0.8899, 0.5858, 0.2382], ["O", 0.8829, 0.9017, 0.5585], ["Si", 0.2073, 0.5556, 0.383], ["Si", 0.6537, 0.8151, 0.8212], ["Si", 0.7138, 0.7343, 0.6879], ["O", 0.4856, 0.1823, 0.5034], ["O", 0.7014, 0.2326, 0.4591], ["O", 0.5795, 0.7297, 0.6782], ["O", 0.6589, 0.2876, 0.5817], ["O", 0.7402, 0.5473, 0.3222], ["O", 0.2524, 0.9094, 0.2459], ["O", 0.947, 0.0649, 0.4843], ["Si", 0.6955, 0.7779, 0.306], ["O", 0.5976, 0.4397, 0.2362], ["O", 0.1591, 0.676, 0.7475], ["O", 0.2118, 0.0961, 0.5204], ["O", 0.4003, 0.9864, 0.4449], ["Si", 0.0776, 0.3568, 0.7497], ["O", 0.3532, 0.5202, 0.8442], ["Si", 0.6343, 0.0032, 0.5674], ["O", 0.3986, 0.3296, 0.5304], ["O", 0.7023, 0.2688, 0.8054], ["Si", 0.7595, 0.5337, 0.5592], ["O", 0.2704, 0.2749, 0.3525], ["Si", 0.4869, 0.7353, 0.5669], ["O", 0.5634, 0.0326, 0.7678], ["O", 0.5352, 0.8703, 0.5944], ["O", 0.4701, 0.1896, 0.7734], ["Si", 0.9252, 0.1134, 0.4296], ["O", 0.5555, 0.1623, 0.3694], ["O", 0.6862, 0.7694, 0.457], ["Si", 0.1884, 0.6978, 0.8083], ["O", 0.1574, 0.4015, 0.9008], ["Si", 0.3822, 0.2433, 0.3495], ["O", 0.0886, 0.7318, 0.8329], ["O", 0.1305, 0.3486, 0.8049], ["O", 0.0974, 0.135, 0.9046], ["O", 0.1869, 0.602, 0.4392], ["Si", 0.0405, 0.5603, 0.4228], ["O", 0.3518, 0.6205, 0.5862], ["O", 0.6094, 0.7132, 0.5711], ["Si", 0.5125, 0.4313, 0.4931], ["O", 0.5148, 0.3758, 0.3498], ["O", 0.3215, 0.664, 0.3493], ["O", 0.7139, 0.1243, 0.6043], ["O", 0.8741, 0.6861, 0.8692], ["O", 0.2807, 0.1806, 0.8413], ["O", 0.7926, 0.8436, 0.725], ["O", 0.0355, 0.0152, 0.7153], ["Ti", 0.5047, 0.2765, 0.5777], ["Si", 0.4399, 0.0343, 0.5026], ["O", 0.7344, 0.9254, 0.3024], ["Ti", 0.5828, 0.2525, 0.4284], ["O", 0.447, 0.5799, 0.7525], ["Si", 0.8906, 0.0356, 0.5408], ["O", 0.016, 0.6766, 0.4235], ["Ti", 0.9314, 0.9143, 0.77], ["O", 0.5987, 0.6633, 0.8308], ["O", 0.1895, 0.4848, 0.7246], ["Si", 0.1924, 0.2886, 0.3979], ["Si", 0.2521, 0.2407, 0.5096], ["O", 0.3549, 0.149, 0.3993], ["Si", 0.2236, 0.6245, 0.7083], ["O", 0.9104, 0.2329, 0.441], ["Si", 0.2546, 0.0291, 0.5636], ["O", 0.5162, 0.3606, 0.635], ["Si", 0.7573, 0.7698, 0.5771], ["Si", 0.035, 0.805, 0.4476], ["O", 0.1601, 0.9275, 0.4275], ["O", 0.7119, 0.3911, 0.3964], ["Ti", 0.4986, 0.9241, 0.8226], ["O", 0.5255, 0.0573, 0.2819], ["O", 0.7354, 0.725, 0.2592], ["O", 0.8024, 0.8902, 0.8182], ["O", 0.4664, 0.6611, 0.413], ["O", 0.4963, 0.5508, 0.4894], ["Ti", 0.7425, 0.5769, 0.2553], ["O", 0.5707, 0.8189, 0.7708], ["Ti", 0.3617, 0.0121, 0.2917], ["O", 0.0527, 0.2367, 0.7174], ["H", 0.5645, 0.361, 0.2541], ["H", 0.7782, 0.3619, 0.3042], ["H", 0.97, 0.6366, 0.2543], ["H", 0.2761, 0.8916, 0.2132], ["H", 0.076, 0.3849, 0.9122], ["H", 0.1446, 0.8885, 0.8747], ["H", 0.7953, 0.6851, 0.8667], ["H", 0.1214, 0.2224, 0.8996]]}, "definitions": "The barrier for holes is the channel's valence edge less the insulator's, and that for electrons is the insulator's conduction edge less the channel's. By our own rule, the glass's valence edge passes over one filled level for every 20 anions, which in oxides usually puts it 0.2 to 0.7 eV under the highest, and with nitrogen can put it further. Its conduction edge passes over up to as many empty levels that are spread over fewer than ten atoms.", "run_times": ["r²SCAN and HSE06 on the channel in our DFT code, 2 runs (3 to 12 atoms): 17 to 235 s each on 16 vCPUs (AMD EPYC, Intel Xeon).", "melt, quench and vibrations of the glass with PET-MAD, 6 runs (120 atoms): 1,881 to 2,859 s each on 4 vCPUs (AMD EPYC).", "r²SCAN relaxation of the glass in our DFT code, 6 runs (120 atoms): 203 to 392 s each on 16 vCPUs (AMD EPYC).", "levels of the glass in our DFT code, once with HSE06 and twice with dielectric-dependent PBE0, 6 runs (120 atoms): 291 to 526 s each on 16 vCPUs (AMD EPYC, Intel Xeon).", "melt and quench of the film with PET-MAD, 16 runs (162 atoms): 2,437 to 8,293 s each on 4 vCPUs (AMD EPYC).", "relaxation of the sheet on the film with PET-MAD and D3, 16 runs (198 atoms): 532 to 1,060 s each on 4 vCPUs (AMD EPYC).", "r²SCAN+rVV10 relaxation of the stack in our DFT code, 16 runs (198 atoms): 106 to 205 s each on 16 vCPUs (AMD EPYC, Intel Xeon)."]}